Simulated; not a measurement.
{"formula": "Ag2InAl", "space_group": "C2/m", "property": "orbital make-up of the electronic states", "method": {"name": "r²SCAN, with Löwdin's projections of the states", "program": "our DFT code", "known_error": "In our tests on 61 crystals, our DFT code and VASP agreed within 0.05 eV on a centre and 1 point on a share nine times in ten, but another choice of orbitals often changes a share by 10 to 60% of itself, and typically moves a centre by 0.1 eV, or by 0.3 for an early metal's d and 0.7 for a metal's p."}, "notes": ["Our DFT code projects the states on free atoms' orbitals, made orthogonal by Löwdin's method, and our own script averages over energy, so counts and shares are approximate.", "A shell's centre is the mean energy of the middle 80% of its filled states, over all its element's atoms, and its marks are the means around their 10% and 90% points. Its count includes its share of the bonds, so a formally empty shell has one too.", "Energies are from the Fermi level, and states are counted down to −12 eV, or −17 for In 5s, In 5p and Al 3p. A shell may have gaps between its marks, so its centre is a mean and needn't be a level. Weight in a distant band can pull a mark far out, and the centre too.", "Densities of states are of both spins, and are converged to about 5%, except beside narrow peaks and in dips. Those at the Fermi level are averaged over about 0.1 eV, so beside a steep edge they take in its tail.", "The rest of the states lies in shells that aren't named, such as most elements' outer s, or in no orbital, as between the atoms. Most metals' empty p shells aren't projected on, so their neighbours' counts and shares take in part of that weight.", "These states are calculated without spin–orbit coupling, which would split In 5p."], "values": {"filled_shells": {"Ag 4d": {"electrons_per_atom": 9.8, "centre_eV": -5.38, "lower_mark_eV": -6.4, "upper_mark_eV": -4.2}, "In 5s": {"electrons_per_atom": 1.2, "centre_eV": -5.69, "lower_mark_eV": -9.2, "upper_mark_eV": -1.1}, "In 5p": {"electrons_per_atom": 2.3, "centre_eV": -3.72, "lower_mark_eV": -7.8, "upper_mark_eV": -0.7}, "Al 3p": {"electrons_per_atom": 2.3, "centre_eV": -3.83, "lower_mark_eV": -7.8, "upper_mark_eV": -0.7}}, "states_at_the_fermi_level_per_eV_per_atom": 0.31, "mean_states_per_eV_per_atom_in_ranges_from_the_fermi_level": {"−1.5 to 0 eV": 0.33, "−0.3 to 0 eV": 0.31, "0 to 0.3 eV": 0.32, "0 to 1.5 eV": 0.3}, "shares_at_the_fermi_level_percent": {"In 5p": 28, "Al 3p": 26, "In 5s": 9, "Ag 4d": 9, "the rest": 28}, "states_at_the_fermi_level_per_eV_per_atom_of_its_element": {"Ag 4d": 0.056, "In 5s": 0.11, "In 5p": 0.35, "Al 3p": 0.33}}, "structure": {"cell": {"a": 9.354, "b": 2.96, "c": 5.56, "beta": 103.9}, "sites": [["Ag", "4i", 0.2395, 0, 0.7269], ["In", "2a", 0, 0, 0], ["Al", "2d", 0, 0.5, 0.5]], "relaxed_in": "r²SCAN", "starting_structure": "a calculated one from the Alexandria database"}, "ground_state": {"method": "r²SCAN", "program": "our DFT code", "energy_above_hull_meV_per_atom": 89, "magnetic_order": "none"}, "notes_on_the_results": {"notes": ["Within 1.5 eV of the Fermi level the density of states, per eV and atom and averaged over about 0.1 eV, is highest (0.36) at −0.90 eV. Within 1.5 eV of the Fermi level it is lowest (0.26) at +1.05 eV."]}, "run_times": {"this_property": ["Our DFT code, r²SCAN single point with density of states (4 atoms, 1,183 k-points, 6,348-point k-mesh for the density of states): 31 s on 16 vCPUs (Intel Xeon)."]}}